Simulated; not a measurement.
{"formula": "Ti2Ru5SiB2", "space_group": "P4/mbm", "property": "optical response and colour of a metal", "method": {"name": "r²SCAN", "program": "dft", "known_error": "In our tests on 21 metals, its reflectance near 633 nm missed the measured one by 4 percentage points in the median, but by 19 to 28 in copper, TiN and AuAl₂, and in an earlier test by 38 in VN."}, "notes": ["The spectrum is that of independent particles, without local fields or spin–orbit coupling. The free electrons' damping isn't calculated, but taken as 0.1 eV. The transitions between bands are smeared by 0.1 eV, and their lifetimes, which would smooth peaks and dips, are left out.", "A reflectance is a flat surface's at normal incidence, and the colour is that of its mirror reflection in daylight. They and ε are means over polarisations. The film is free-standing and has that mean ε, and the sunlight is AM1.5G. The sphere is far smaller than the wavelength, and a value for a range is a mean over photon energy.", "The lowest plasmon is taken as the first energy at which ε₁ rises through zero with an ε₂ under 2, or under 5 if that zero is sharp. The strongest peak of energy loss can lie far higher. Over 8 eV ε₁ often grazes zero, so the plasmon can be many eV wide, and another zero could have counted. Its energy hasn't been tested against measurement."], "structure": {"cell": {"a": 9.093, "c": 2.949}, "sites": [["Ti", "4g", 0.1747, 0.6747, 0], ["Ru", "2c", 0, 0.5, 0.5], ["Ru", "8j", 0.0715, 0.2093, 0.5], ["Si", "2a", 0, 0, 0], ["B", "4g", 0.3745, 0.8745, 0]], "relaxed_in": "r²SCAN", "starting_structure": "a calculated one from the Alexandria database"}, "values": {"unscreened_plasma_energy_of_free_electrons_eV": 3.4, "least_unscreened_plasma_energy_over_polarisations_eV": 2.06, "polarisation_of_plasmon_and_onset": "along c", "lowest_plasmon_eV": 23.97, "interband_onset_eV": null, "reflectance_percent": {"450 nm": 52, "550 nm": 53, "633 nm": 55, "650 nm": 55}, "permittivity_at_633_nm": {"ε1": 16, "ε2": 29}, "interband_ε2": {"0.5 eV": 46, "0.75 eV": 22, "1 eV": 17, "1.25 eV": 13, "1.5 eV": 18, "2 eV": 28, "3 eV": 26, "5 eV": 10}, "colour_CIELAB": {"L*": 78, "a*": 1, "b*": 1, "C*": 1}, "sunlight_absorbed_by_an_opaque_piece_percent": 47, "daylight_through_a_10_nm_film_percent": 16, "width_of_hyperbolic_range_eV": 0.0, "absorption_of_a_small_sphere_in_water_um2_per_um3": {"400 to 700 nm": 7.7, "700 to 1350 nm": 3.8}, "mean_interband_ε2_from_800_to_2500_nm": 20}, "ground_state": {"method": "r²SCAN", "program": "dft", "energy_above_hull_meV_per_atom": 0, "magnetic_order": "none"}, "notes_on_the_results": {"notes": ["The free electrons' plasma energy is 3.40 eV (2.1 across c and 5.1 along c). The plasmon is given for light polarised along c, where the crystal conducts best. That polarisation's ε₁ first rises through zero at 1.00 eV, but with an ε₂ of 9.2 that is too damped to count as a plasmon. The lowest zero that is sharp, or has little loss, is the plasmon at 23.97 eV.", "Up to 8 eV, the mean ε₂ of the transitions between bands has local peaks of 29 at 2.0 eV and 28 at 3.2 eV. For light polarised along c, the ε₂ of the transitions between bands is already over 1 at 0.3 eV, the lowest energy that is looked at, so no onset is given. A clear window, in which it stays under 1 just above the plasmon, is looked for only where the plasmon lies under 5 eV.", "At 633 nm, depending on the polarisation, it reflects 57% across c and 50% along c, a contrast of 7 points.", "Between 0.5 and 5 eV, a small sphere of it in water absorbs with its most prominent peak at 0.99 eV, where its cross-section for each volume is 5.9 μm² per μm³ and ε is −0.58 + 9.3i for the polarisation that absorbs most. By 5 eV that cross-section has risen further, to 52. The sphere's plasmon needs ε₁ near −3.5 and a small ε₂.", "From 0.65 eV to 0.99 eV, ε₁ is negative for one polarisation and positive for another, and that is the widest of several such stretches. But to count as hyperbolic it has to be larger in size than ε₂ in both, and no such range is 0.05 eV wide. Within that stretch it comes nearest at 0.84 eV, where ε is 11 + 30i across c and −11 + 12i along c."]}, "run_times": {"this_property": ["r²SCAN single point with independent-particle optics (20 atoms, 256 k-points, 264 bands, k·p interpolation between the k-points): 4.7 min on 4 vCPUs (AMD EPYC)."]}}